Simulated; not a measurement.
{"formula": "K3SbSeS3", "space_group": "R3c", "property": "orbital make-up of the electronic states", "method": {"name": "r²SCAN+rVV10, with Löwdin's projections of the states", "program": "our DFT code", "known_error": "In our tests on 61 crystals, our DFT code and VASP agreed within 0.05 eV on a centre and 1 point on a share nine times in ten, but another choice of orbitals often changes a share by 10 to 60% of itself, and typically moves a centre by 0.1 eV, or by 0.3 for an early metal's d and 0.7 for a metal's p."}, "notes": ["Our DFT code projects the states on free atoms' orbitals, made orthogonal by Löwdin's method, and our own script averages over energy, so counts and shares are approximate.", "A shell's centre is the mean energy of the middle 80% of its filled states, over all its element's atoms, and its marks are the means around their 10% and 90% points. Its count includes its share of the bonds, so a formally empty shell has one too.", "Energies are from the valence-band top, and states are counted down to −17 eV. A shell may have gaps between its marks, so its centre is a mean and needn't be a level. Weight in a distant band can pull a mark far out, and the centre too.", "The shares of the highest filled and the lowest empty state are means over any states that are degenerate with them. Those within 0.3 eV can differ, since a flatter band nearby can outweigh that state.", "The rest of the states lies in shells that aren't named, such as most elements' outer s, or in no orbital, as between the atoms. Most metals' empty p shells aren't projected on, so their neighbours' counts and shares take in part of that weight.", "These states are calculated without spin–orbit coupling, which would split Sb 5p and Se 4p.", "The remaining notes are on the crystal's structure and ground state.", "The gap in r²SCAN+rVV10 is typically 20 to 30% too narrow, by our tests."], "values": {"filled_shells": {"K 3p": {"electrons_per_atom": 6.0, "centre_eV": -12.75, "lower_mark_eV": -12.9, "upper_mark_eV": -12.5}, "Sb 5s": {"electrons_per_atom": 1.4, "centre_eV": -10.01, "lower_mark_eV": -13.6, "upper_mark_eV": -7.2}, "Sb 5p": {"electrons_per_atom": 2.5, "centre_eV": null, "lower_mark_eV": null, "upper_mark_eV": -3.0}, "Se 4p": {"electrons_per_atom": 4.8, "centre_eV": -1.04, "lower_mark_eV": -3.7, "upper_mark_eV": -0.2}, "S 3p": {"electrons_per_atom": 4.9, "centre_eV": -1.33, "lower_mark_eV": -3.9, "upper_mark_eV": -0.4}}, "shares_within_0.3_eV_of_the_valence_band_top_percent": {"S 3p": 51, "Se 4p": 46, "the rest": 2}, "shares_within_0.3_eV_of_the_conduction_band_bottom_percent": {"S 3p": 43, "Sb 5s": 27, "Se 4p": 19, "Sb 5p": 1, "the rest": 11}, "shares_of_the_highest_filled_state_percent": {"S 3p": 55, "Se 4p": 44, "the rest": 2}, "shares_of_the_lowest_empty_state_percent": {"S 3p": 41, "Sb 5s": 32, "Se 4p": 17, "the rest": 10}}, "structure": {"cell": {"a": 11.052, "c": 13.24}, "sites": [["K", "18b", 0.0091, 0.4648, 0], ["Sb", "6a", 0, 0, 0.0052], ["Se", "6a", 0, 0, 0.1933], ["S", "18b", 0.1944, 0.4366, 0.6122]], "relaxed_in": "r²SCAN+rVV10", "starting_structure": "a calculated one, made by putting other elements into a structure from the Materials Project or the Crystallography Open Database and relaxing it with the learned potential PET-OMat"}, "ground_state": {"method": "r²SCAN+rVV10", "program": "our DFT code", "energy_above_hull_meV_per_atom": 0, "magnetic_order": "none"}, "notes_on_the_results": {"notes": ["Part of Sb 5p lies far down, among the s bands, which pull its lower mark down to −11.6 eV, and can pull its centre too, which comes out at −5.24 eV, so neither is given as a value.", "The highest energy at which K 3p holds most of the states is −12.32 eV, and the next band begins 0.70 eV above that."]}, "run_times": {"this_property": ["Our DFT code, r²SCAN+rVV10 single point with density of states (16 atoms, 4×4×4 k-mesh, 7×7×7 k-mesh for the density of states): 42 s on 16 vCPUs (AMD EPYC)."]}}